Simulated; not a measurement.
{"formula": "Sc8IrGa2", "space_group": "C2/m", "property": "Mössbauer parameters", "of": {"nucleus": "193Ir"}, "method": {"name": "r²SCAN", "program": "dft", "known_error": "These runs use the DFT code's usual PAW data, as the ground state did."}, "notes": ["The hyperfine field rests on the calculated magnetic order, leaves out its orbital and dipolar parts, which can be as large, and isn't given as a value. It has hardly been tested at this nucleus, and may be several times off.", "Spin–orbit coupling is left out, which can move the gradients at and beside Ir. In our tests it moved some heavy elements' by next to nothing, and Bi's in Bi₂Se₃ by over half.", "The gradients are those of the magnetic state, whose order, uneven filling of the orbitals or slight distortion can give a site a gradient or an asymmetry that the structure's symmetry forbids.", "Where the asymmetry is near 1, the signs and Vzz's axis say little.", "The remaining notes are on the crystal's structure and ground state.", "r²SCAN can give a metal moments that are too large, or that the real one lacks, and can choose the wrong order."], "values": {"sites": {"Ir": {"isomer_shift_mm_per_s": 2.24, "quadrupole_splitting_mm_per_s": 2.65, "Vzz_1e21_V_per_m2": 15.5, "asymmetry": 0.83, "Vzz_axis": "towards a neighbouring Sc", "contact_hyperfine_field_T": null}}}, "structure": {"cell": {"a": 16.059, "b": 4.698, "c": 6.762, "beta": 114.57}, "sites": [["Sc", "4i", 0.0944, 0, 0.4336], ["Sc", "4i", 0.1631, 0, 0.9488], ["Sc", "4i", 0.3045, 0, 0.7127], ["Sc", "4i", 0.4797, 0, 0.2053], ["Ir", "2a", 0, 0, 0], ["Ga", "4i", 0.327, 0, 0.3257]], "relaxed_in": "r²SCAN", "starting_structure": "a calculated one from the Alexandria database"}, "ground_state": {"method": "r²SCAN", "program": "dft", "energy_above_hull_meV_per_atom": 64, "magnetic_order": "antiferromagnetic"}, "notes_on_the_results": {"notes": ["The parameters are for atoms at rest. Velocities are for the γ ray of 73 keV. The splitting has the sign of eQVzz, for the ground level's tabulated quadrupole moment Q of +751 mb (Stone, IAEA, INDC(NDS)-0833, 2021).", "At Ir the calculation gives a contact hyperfine field of zero.", "By Löwdin's projections in the DFT code, Ir's d orbitals hold 8.07 electrons, and dxy + dx²−y² − (dxz + dyz)/2 − dz² is −0.01, with z along the axis of Vzz. These counts move charge from anions to cations, so they compare only between sites with like neighbours, and to about 0.03 electron. A positive imbalance makes Vzz more positive, but uneven p orbitals, which aren't counted, often outweigh it.", "The isomer shift is against Ir metal, from the density at the nucleus by a straight line that is fitted to the measured shifts of 7 sites. So few sites make the known error itself unsure, and five of them are complex ions, which we calculated in salts of our own choice."]}, "run_times": {"this_property": ["r²SCAN single point with electric field gradients (22 atoms, 420 k-points, spin-polarised): 9.8 min on 16 vCPUs (Intel Xeon).", "r²SCAN single point with electric field gradients on a coarser k-mesh as a check (22 atoms, 192 k-points, spin-polarised): 3.5 min on 16 vCPUs (Intel Xeon).", "r²SCAN single point (22 atoms, 192 k-points, spin-polarised): 84 s on 16 vCPUs (AMD EPYC).", "Together these used 3.9 vCPU-hours."]}}